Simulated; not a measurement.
{"formula": "ScGaAl2O6", "space_group": "C2/c", "property": "relaxed structure and formation energy", "method": {"name": "r²SCAN", "program": "dft", "known_error": "On oxides and halides in our tests, it missed measured formation enthalpies by 0.07 eV per atom and volumes by 1% on average. Its competing phases and elements may have used any of our builds. Put on one zero, their energies agreed within 0.13 meV per atom in nine of ten, but about one magnetic run in fifty ended in another state."}, "notes": ["A learned potential took the relaxation's first steps, and DFT finished it. No distortion of lower symmetry was looked for, except any that an order of spins or orbitals brings, so the crystal may be unstable against one.", "The hull is built from a list of measured and predicted phases of these elements, in the same method. Most of those were relaxed by a learned potential and then loosely by DFT, which in a few left the potential's cell as it was.", "In our tests the cohesive energies of 22 transition metals missed by 0.4 eV per atom on average, and a compound carries its elements' errors in proportion.", "A label such as O1 counts that element's sites, in the structure's order.", "Our list of phases has no other structure of this formula, so none was compared.", "The gap in r²SCAN is typically 20 to 30% too narrow, by our tests."], "structure": {"cell": {"a": 9.406, "b": 8.906, "c": 5.142, "beta": 99.63}, "sites": [["Sc", "4e", 0, 0.0984, 0.25], ["Ga", "4e", 0, 0.7178, 0.25], ["Al", "8f", 0.19, 0.4106, 0.2968], ["O", "8f", 0.1105, 0.2637, 0.0979], ["O", "8f", 0.1184, 0.0947, 0.6336], ["O", "8f", 0.1367, 0.4226, 0.6148]], "relaxed_in": "r²SCAN", "before_relaxation": {"source": "a calculated one from the Alexandria database", "space_group": "C2/c", "cell": {"a": 9.513, "b": 9.013, "c": 5.191, "beta": 99.8}, "sites": [["Sc", "4e", 0, 0.0985, 0.25], ["Ga", "4e", 0, 0.7169, 0.25], ["Al", "8f", 0.1903, 0.4107, 0.2963], ["O", "8f", 0.1104, 0.2636, 0.0989], ["O", "8f", 0.1184, 0.094, 0.6331], ["O", "8f", 0.1374, 0.4233, 0.6138]]}}, "values": {"formation_energy_eV_per_atom": -3.077, "energy_above_hull_meV_per_atom": 64, "cohesive_energy_eV_per_atom": 6.19, "band_gap_eV": 4.55, "gap_is_direct": false, "least_direct_gap_eV": 4.7, "density_g_per_cm3": 4.14, "volume_Å3_per_atom": 10.62, "magnetic_order": "none", "dimensions_of_bonding": 3, "is_polar": false, "nearest_neighbours_Å": {"Al–O": 1.75, "Ga–O": 1.92, "Sc–O": 2.03}, "neighbours": {"Sc": "6 O (2 at 2.03, 2 at 2.10 and 2 at 2.19 Å) [ScO₆ octahedron, angles 76 to 99°]", "Ga": "6 O (2 at 1.92, 2 at 2.00 and 2 at 2.15 Å) [GaO₆ octahedron, uneven bonds, angles 78 to 103°]", "Al": "4 O (1 at 1.75, 2 at 1.78 and 1 at 1.79 Å) [AlO₄ tetrahedron, angles 104 to 115°]", "O1": "1 Al at 1.75 Å, 1 Ga at 1.92 Å and 1 Sc at 2.03 Å", "O2": "1 Al at 1.78 Å, 2 Sc at 2.10 and 2.19 Å and 1 Ga at 2.15 Å", "O3": "2 Al at 1.78 and 1.79 Å (116° apart) and 1 Ga at 2.00 Å"}, "shortest_distances_of_other_pairs_Å": {"Al–Al": 3.02, "Sc–Ga": 3.05, "Sc–Sc": 3.11, "Ga–Al": 3.25, "Sc–Al": 3.29}, "lowest_mixture_of_other_formulas": [{"formula": "Al2O3", "space_group": "R-3c", "share_of_atoms": 0.417, "formation_energy_eV_per_atom": -3.308, "structure_is_from": "the Materials Project"}, {"formula": "Sc3AlO6", "space_group": "R-3", "share_of_atoms": 0.333, "formation_energy_eV_per_atom": -3.721, "structure_is_from": "Alexandria"}, {"formula": "Ga2O3", "space_group": "C2/m", "share_of_atoms": 0.25, "formation_energy_eV_per_atom": -2.087, "structure_is_from": "the Materials Project"}], "energy_above_that_mixture_meV_per_atom": 64}, "notes_on_the_results": {"notes": ["Through its 6 O, Sc shares edges with 2 Sc and 3 Ga, and corners with 6 Al. Through its 6 O, Ga shares edges with 3 Sc, and corners with 8 Al. Through its 4 O, Al shares corners with 3 Sc, 4 Ga and 2 Al (Al–O–Al 116°).", "The formation energy is relative to hcp Sc (ferromagnetic in r²SCAN, unlike the real metal; the moments lower that metal by about 40 meV per Sc atom), α-Ga, fcc Al and O₂ molecules.", "No moments survive from a start with parallel spins.", "The band gap is indirect, from the zone-boundary point k = (1, 0, 0) to Γ. The least direct gap lies at Γ. Here k is in the reciprocal axes of the conventional cell."]}, "run_times": {"relaxation_and_ground_state": ["The learned potential PET-MAD, first guess at the structure, which DFT may not use (20 atoms): 12 s on 4 vCPUs (Intel Xeon).", "r²SCAN single point (20 atoms, 48 k-points, spin-polarised): 13 s on 4 vCPUs (AMD EPYC).", "r²SCAN single point (20 atoms, 196 k-points): 11 s on 16 vCPUs (AMD EPYC).", "r²SCAN relaxation (20 atoms, 48 k-points, 5 steps): 11 s on 16 vCPUs (AMD EPYC).", "r²SCAN single point with band energies (20 atoms, 48 k-points, bands at 90 k-points): 9 s on 16 vCPUs (AMD EPYC).", "r²SCAN single point with band energies (20 atoms, 48 k-points, bands at 10 k-points): 15 s on 4 vCPUs (AMD EPYC).", "Together these used 11 vCPU-minutes."]}}